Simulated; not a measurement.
{"formula": "MgTiRhPd", "space_group": "F-43m", "property": "Bader charges", "method": {"name": "r²SCAN, with Bader's analysis of the density", "program": "our DFT code", "known_error": "In our tests on over 100 crystals, our DFT code's and VASP's mean charges of an element differed by 0.01 e in the median, and by about 0.3 e at most, in perchlorates, where our DFT code's match a calculation with all the electrons."}, "notes": ["A Bader charge is not an oxidation state: in a salt it's usually smaller, and in an alloy it also counts how the atoms share the space.", "Our own script averages the atoms' charges, and gives any maximum of the density on a bond between two like atoms of a non-metal or metalloid to those atoms.", "Electrons between the atoms, as in an electride, count as an atom's unless the density has a maximum there."], "structure": {"cell": {"a": 6.221}, "sites": [["Mg", "4a", 0, 0, 0], ["Ti", "4b", 0.5, 0.5, 0.5], ["Rh", "4c", 0.25, 0.25, 0.25], ["Pd", "4d", 0.75, 0.75, 0.75]], "relaxed_in": "r²SCAN", "starting_structure": "a calculated one from the Alexandria database"}, "values": {"mean_charges_e": {"Mg": 1.58, "Ti": 1.49, "Rh": -1.65, "Pd": -1.43}, "mean_basin_volumes_Å3": {"Mg": 5.1, "Ti": 9.9, "Rh": 23.2, "Pd": 21.9}}, "ground_state": {"method": "r²SCAN", "program": "our DFT code", "energy_above_hull_meV_per_atom": 81, "magnetic_order": "none"}, "run_times": {"this_property": ["Our DFT code, r²SCAN single point with Bader charges (4 atoms, 15×15×15 k-mesh): 13 s on 4 vCPUs (AMD EPYC)."]}}